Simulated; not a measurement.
{"formula": "Ba2AsI", "space_group": "R-3m", "property": "spin–orbit splittings at the band edges", "method": {"name": "r²SCAN with spin–orbit coupling", "program": "dft", "known_error": "In our tests on 11 semiconductors with no atom heavier than tellurium, r²SCAN's split-off energies were typically 5% under the measured ones (in Carrier and Wei, arXiv:cond-mat/0403409), while its gaps are usually too narrow, and its spin splittings have had only one test against measurement (Sakano et al., arXiv:1205.3005)."}, "notes": ["The bands, and so the gap, were made self-consistent with spin–orbit coupling, with no atom moved.", "The crystal has an inversion, which with time reversal keeps every level twofold, so no band's spins are split.", "Coordinates of k are in the reciprocal axes of the conventional cell.", "The remaining notes are on the crystal's structure and ground state.", "The gap in r²SCAN+rVV10 is typically 20 to 30% too narrow, by our tests."], "values": {"r²SCAN_gap_without_the_coupling_eV": 1.44, "r²SCAN_gap_with_the_coupling_eV": 1.4, "valence_top_at": "zone-boundary point k = (0, 0.5, 1)", "conduction_bottom_at": "zone-boundary point k = (0, 0.5, 1)", "valence_spin_splitting_meV": 0, "valence_spin_splitting_coefficient_α_eV_Å": 0, "conduction_spin_splitting_meV": 0, "conduction_spin_splitting_coefficient_α_eV_Å": 0}, "structure": {"cell": {"a": 4.811, "c": 24.691}, "sites": [["Ba", "6c", 0, 0, 0.2648], ["As", "3a", 0, 0, 0], ["I", "3b", 0, 0, 0.5]], "relaxed_in": "r²SCAN+rVV10", "starting_structure": "a calculated one, made by putting other elements into a structure from the Materials Project or the Crystallography Open Database and relaxing it with the learned potential PET-OMat"}, "ground_state": {"method": "r²SCAN+rVV10", "program": "dft", "energy_above_hull_meV_per_atom": 0, "magnetic_order": "none"}, "notes_on_the_results": {"notes": ["Without the coupling, neither edge is a threefold level that lies clear of the other bands, so no split-off energy is given."]}, "run_times": {"this_property": ["r²SCAN single point, 2 runs (4 atoms): 5 s (64 k-points) and 6 s (256 k-points) on 4 vCPUs (AMD EPYC).", "r²SCAN single point with band energies, 2 runs (4 atoms, 64 k-points): 3 s (bands at 6 k-points) and 7 s (bands at 48 k-points) on 4 vCPUs (AMD EPYC).", "r²SCAN+SOC single point with band energies (4 atoms, 64 k-points, with a search for the band edges over many further k-points): 24 s on 16 vCPUs (Intel Xeon).", "Together these used 7.8 vCPU-minutes."]}}